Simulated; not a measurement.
{"subject": "Segregation of H as an interstitial to the coincidence interface of C54 TiSi2(001) with N-terminated wurtzite AlN(000-1)", "series": ["Guests as interstitials at the coincidence interface of C54 TiSi2(001) with N-terminated wurtzite AlN(000-1), in which the guest changes", "H as an interstitial at the interfaces of TiSi2 (C54), in which the other material or the faces that meet changes"], "method": "Plane-wave PAW r²SCAN, at a cutoff of 510 eV, with no spin–orbit coupling, zero-point energy or entropy. The periodic cell has 153 sites and one guest for every 0.79 nm² of the interface, 9.5 Å from its images. Its size is fixed, and its second interface, whose atoms are held, is 15.0 Å away across the TiSi2. The learned potential PET-MAD proposed forms at the interface from 66 starts. r²SCAN relaxed 9 of those forms, mostly the likeliest to be lowest. The perfect crystal, in a cell of 96 sites, was searched likewise. The potential also started the guest on the host's sites, with that atom pushed into a hole or onto the face, and in further holes. Forms that DFT found lower from those are included. Throughout, the perfect crystal included, the guest is an added atom. It may prefer another sort of site, which isn't compared here. A guest beside a vacancy wasn't tried, and a large one may lie lower there. Nor was it tried on the sites of the AlN or inside that, where it may lie lower. Relaxations ran to 0.015 eV/Å, looser than the program's default, on 6 k-points with a Gaussian smearing of 0.25 eV. Each energy is a single point on 28 k-points, at a smearing of 0.15 eV, with a search for lower electronic states, extrapolated to no smearing. In those the program solves a few k-points and interpolates to the rest, which isn't its default, and the search's trials take a coarser mesh. The other cells' meshes are about as dense. The other methods are such single points on r²SCAN's lowest structures, scaled to their own volume of TiSi2: PBEsol (480 eV, lengths × 0.996) and RPBE (480 eV, lengths × 1.0114). Neighbours are an element's atoms up to 1.25 times as far as its nearest. A segregation energy is a form's energy less that of the guest's lowest form in the perfect crystal, so a negative one means that the interface binds it. Whether the guest would dissolve or precipitate isn't tested.", "known_errors": "In our tests on 6 cases at interfaces, twice the area moved the lowest segregation energy by 0.04 eV on average (8% of the mean size, and at most 0.11 eV), and the change in the work of separation by 0.07 eV on average (8% of the mean size, and at most 0.18 eV). Harder searches on other potentials found a form over 0.05 eV lower, in the bulk or at the interface, in none of 20 random cases, and on the faces in 4 of 20. None of those tests had a compound wire or SiO2. An added guest in a conducting compound has many forms. ", "lab_check": "Too few measurements could be compared to pass or fail our segregation energies at interfaces. Against the only one, a loosely measured enthalpy at Al's interface with Al₂O₃, r²SCAN bound the guest too weakly, by 57% of the measured size.", "clean_interface": {"method": "r²SCAN", "surface_cells_of_wire_and_partner": [4, 9], "angle_between_their_shortest_lattice_vectors_deg": 0.1, "wire_strain_percent": 0, "partner_principal_strains_percent": [2.5, 1.9], "wire_thickness_A": 15.0, "partner_thickness_A": 10.2, "wire_atoms_in_a_full_layer": 12, "wire_atoms_added_at_the_interface": -3, "wires_outer_layers": [{"atoms": 9, "spacing_from_the_partners_first_layer_A": 1.87}], "pairs_across_the_interface": {"Si-Al": {"shortest_A": 2.66, "within_2.78_A": {"pairs_per_nm2": 6.4, "mean_A": 2.73}}, "Si-N": {"shortest_A": 1.81, "within_2.18_A": {"pairs_per_nm2": 7.6, "mean_A": 1.86}}, "Ti-Al": {"shortest_A": 2.98, "within_3.37_A": {"pairs_per_nm2": 11.4, "mean_A": 3.1}}, "Ti-N": {"shortest_A": 2.06, "within_2.77_A": {"pairs_per_nm2": 3.8, "mean_A": 2.1}}}, "work_of_separation_J_m2": 3.67, "parted_face": "The faces keep the interface's own arrangement or number of atoms, so they aren't both perfect.", "work_of_adhesion_against_a_perfect_face_J_m2": 3.33, "work_of_parting_one_layer_within_the_wire_J_m2": 2.98, "found_by": "learned potentials' searches over translations and the number of the wire's formula units, with the lowest forms relaxed in r²SCAN. The orientation and termination were chosen, and the interface was kept sharp.", "antisites": "Unlike atoms of the wire have changed places beside the clean interface, so some may lie on the other element's sites. Sites here are named by their atoms in the clean cell. So a guest or vacancy in such an atom's place is really on the other sublattice, and its binding includes that antisite's removal, while the other element in its place restores the crystal's order."}, "in_the_perfect_crystal": [{"form": "interstitial", "r²SCAN": {"nearest_site_of_the_clean_cell_A": 1.62, "guest_to_neighbours_A": {"Si": [1.79, 1.82], "Ti": [1.82, 1.85]}, "guest_Voronoi_volume_A3": 8.0, "largest_move_of_the_host_A": 0.18, "guest_Bader_charge_e": -0.68}}], "at_the_interface": [{"form": "interstitial, 1.2 Å from the plane", "such_places_per_nm2": 1.27, "r²SCAN": {"nearest_site_of_the_clean_cell_A": 1.27, "guest_to_neighbours_A": {"Ti": [1.9, 1.95, 1.95], "Si": [2.04]}, "guest_Voronoi_volume_A3": 10.2, "largest_move_of_the_host_A": 0.84, "guest_Bader_charge_e": -0.62, "segregation_energy_eV": -0.73}}, {"form": "interstitial, 0.6 Å from the plane", "such_places_per_nm2": 1.27, "r²SCAN": {"nearest_site_of_the_clean_cell_A": 1.7, "guest_to_neighbours_A": {"Si": [1.68], "Ti": [1.87, 1.92]}, "guest_Voronoi_volume_A3": 9.6, "largest_move_of_the_host_A": 0.07, "guest_Bader_charge_e": -0.7, "segregation_energy_eV": -0.68}}, {"form": "interstitial, 1.1 Å from the plane", "such_places_per_nm2": 1.27, "r²SCAN": {"nearest_site_of_the_clean_cell_A": 1.67, "guest_to_neighbours_A": {"Si": [1.8, 2.12], "Ti": [1.92, 1.94]}, "guest_Voronoi_volume_A3": 11.0, "largest_move_of_the_host_A": 0.14, "guest_Bader_charge_e": -0.64, "segregation_energy_eV": -0.61}}, {"form": "interstitial, 1.7 Å from the plane", "such_places_per_nm2": 1.27, "r²SCAN": {"nearest_site_of_the_clean_cell_A": 1.5, "guest_to_neighbours_A": {"Si": [1.63, 1.99], "Ti": [1.85]}, "guest_Voronoi_volume_A3": 12.3, "largest_move_of_the_host_A": 0.19, "guest_Bader_charge_e": -0.68, "segregation_energy_eV": -0.59}}, {"form": "interstitial, 1.6 Å from the plane", "such_places_per_nm2": 1.27, "r²SCAN": {"nearest_site_of_the_clean_cell_A": 1.45, "guest_to_neighbours_A": {"Si": [1.62], "Ti": [1.86]}, "guest_Voronoi_volume_A3": 12.5, "largest_move_of_the_host_A": 0.27, "guest_Bader_charge_e": -0.69, "segregation_energy_eV": -0.58}}, {"form": "interstitial, 0.4 Å from the plane", "such_places_per_nm2": 1.27, "r²SCAN": {"nearest_site_of_the_clean_cell_A": 1.61, "guest_to_neighbours_A": {"Si": [1.68], "Ti": [1.75, 1.87]}, "guest_Voronoi_volume_A3": 8.8, "largest_move_of_the_host_A": 0.11, "guest_Bader_charge_e": -0.71, "segregation_energy_eV": -0.58}}], "lowest_form": {"segregation_energy_eV": {"r²SCAN": -0.73, "PBEsol": -0.71, "RPBE": -0.7}, "agreement": "The methods agree on the sign. In r²SCAN, PBEsol and RPBE the interface binds the guest. They span 0.03 eV, or 4% of the largest."}, "cohesion": {"method": "The cell is parted between its two materials by 13 Å of vacuum, with a dipole correction, and relaxed. The change in the work of separation is the guest's energy on the faces less that in its lowest form at the interface (Rice and Wang's measure), so a positive one strengthens it and a negative one embrittles it. This is ideal brittle parting, with no plasticity, and it matters only as far as the guest gathers there. r²SCAN relaxed 9 of the potential's forms on the faces. The two materials stay joined at the cell's second interface.", "lab_check": "This sort missed its lab check, of the sign of a guest's effect on adhesion. With the guest in the lowest form that counted on either face, r²SCAN (in some cases r²SCAN+rVV10) had the right sign in 12 of 13 cases where it lowers a measured adhesion, and in 6 of 11 where it raises one (3 of 11 before we found values on oxides' faces unsound, and stopped counting them). With the guest kept on the wire's face those were 9 of 13 and 9 of 11. Most of the measurements are loose, and a bare face can be far more reactive than a real one.", "doubts": ["Some of these results are doubtful; see the notes after them."], "with_the_guest_on_the_face_of_the_wire": {"form": "added, 0.2 Å beyond the outermost plane of the face of TiSi2, with an atom of Si pushed out of its site", "r²SCAN": {"site_without_the_guest": {"neighbours": "3 Si at a mean 2.68 Å and 3 Ti at a mean 2.58 Å"}, "guest_to_the_pushed_atom_A": 4.67, "guest_off_that_site_A": 1.8, "guest_to_neighbours_A": {"Ti": [1.84, 1.86]}, "largest_move_of_the_host_but_for_the_pushed_atom_A": 0.72, "guest_Bader_charge_e": -0.62, "change_in_work_function_eV": 0.0, "segregation_energy_eV": -1.59}, "change_in_work_of_separation_eV_per_guest": {"r²SCAN": -0.86, "PBEsol": -0.79, "RPBE": -0.89}, "at_this_coverage": {"r²SCAN": {"J_m2": -0.18, "percent_of_the_clean_work": -4.8}}, "agreement": "The methods agree on the sign. In r²SCAN, PBEsol and RPBE it lowers the work of this parting, which isn't the easiest. They span 0.10 eV, or 11% of the largest."}, "with_the_guest_on_the_face_of_the_other_material": {"form": "added, 1.2 Å beyond the outermost plane of the face of AlN", "r²SCAN": {"guest_to_neighbours_A": {"N": [1.02]}, "largest_move_of_the_host_A": 0.16, "guest_Bader_charge_e": 0.36, "change_in_work_function_eV": -0.26, "segregation_energy_eV": -2.95}, "change_in_work_of_separation_eV_per_guest": {"r²SCAN": -2.22, "PBEsol": -2.22, "RPBE": -2.2}, "at_this_coverage": {"r²SCAN": {"J_m2": -0.45, "percent_of_the_clean_work": -12.3}}, "agreement": "The methods agree on the sign. In r²SCAN, PBEsol and RPBE it lowers the work of separation of the interface. They span 0.02 eV, or 1% of the largest."}, "notes_on_the_results": {"doubts": ["In a form that counts on the faces, the pushed Si atom lies 4.7 Å from the guest. So they're nearly two separate defects, which may gain more by parting further than was allowed.", "In r²SCAN, PBEsol and RPBE, on the faces, the cell without the guest is magnetic, and the guest can change its moments.", "The clean TiSi2 parts more easily within itself, so this isn't where the joint would break, and its own atoms may also gain by staying on the other face.", "So its faces are metastable, and the value of a guest that disturbs them is unsure by up to about 1.1 eV."]}}, "structure": {"about": "The lowest form at the interface, relaxed in r²SCAN, in Å, from the guest outwards. The interface is normal to z.", "cell": [[9.515, 0.0, 0.0], [4.715, 8.265, 0.0], [1.303, 1.547, 25.13]], "atoms": "H 0.00 0.00 0.00; Ti 1.79 0.63 0.16; Ti -0.56 0.70 -1.73; Ti 0.29 -1.93 0.13; Si -1.99 0.34 0.31; N -1.51 0.60 2.09; Si 1.67 -0.81 -1.94; Al 0.13 -0.29 2.68; N 1.71 0.62 2.21; Si -0.68 -2.10 -2.08; N 0.17 -2.11 2.19; Si 0.60 3.01 0.16; Si -2.41 -2.12 0.27; Si 1.83 2.05 -1.92; Si 2.87 -1.76 0.18; Si -3.19 -0.85 -1.84; Al -1.49 2.46 2.57; N 0.08 3.36 1.96; Si -0.68 3.46 -1.83; Al 1.69 2.45 2.63; Si -2.95 2.03 -1.79; Si 0.53 -0.05 -4.00; Al -3.08 -0.32 2.69; N -3.02 -2.13 2.05; Al 3.29 -0.29 2.66; Al -1.40 -3.04 2.66; Ti 1.73 -3.50 -1.82; Al 1.76 -3.01 2.63; N 3.34 -2.11 1.98; Ti 4.03 0.54 -1.82; Ti 3.18 3.20 0.15; Si -1.89 1.25 -3.97; N 0.11 -0.29 4.57; Ti -1.89 -1.44 -4.07; Ti 0.52 2.71 -4.00; Si 0.56 -2.84 -4.06; Ti -3.01 -3.54 -1.84; Si 2.90 1.30 -4.03; Ti 2.93 -1.47 -4.01; N 3.26 3.40 2.23; Si 5.13 1.01 0.39; N -1.48 2.46 4.49; Al -1.46 0.63 5.09; N 4.87 0.66 2.19; Al 1.70 0.62 5.10; N 1.67 2.46 4.55; N -3.06 -0.31 4.57; Al 0.15 -2.12 5.11; N 3.30 -0.31 4.56; N -1.45 -3.03 4.56; Si 4.12 3.34 -2.08; N 1.75 -3.04 4.53; Si -4.18 -0.01 -4.01; Al 4.84 2.50 2.70; Al -4.62 -3.06 2.52; Al 0.10 3.39 5.07; Si -5.39 -2.24 -1.82; Si -1.82 -4.19 -4.08; Si 0.49 1.30 -6.15; Al -3.05 -2.15 5.10; Ti 0.54 -1.43 -6.16; Si -1.80 -0.03 -6.17; Al 3.32 -2.13 5.12; Si -4.25 -2.85 -4.02; Si 5.84 3.38 0.31; Si 2.95 -0.06 -6.16; Al 3.26 3.40 5.07; Ti -1.85 2.68 -6.13; Si -1.86 -2.84 -6.19; Al 4.87 0.62 5.10; N -4.63 -3.05 4.46; N 4.88 2.47 4.59; N -1.46 0.63 6.98; Ti 5.34 2.67 -4.07; N 1.71 0.62 7.03; Ti 2.90 2.67 -6.18; N 0.15 -2.12 7.04; Si 2.90 -2.84 -6.15; Si 0.58 -4.19 -6.17; N 6.44 3.41 2.07; Ti -4.22 -1.44 -6.17; Al 0.12 -0.29 7.60; N 0.10 3.40 6.97; N -3.05 -2.15 6.99; Al -1.47 2.47 7.50; N 3.31 -2.13 7.04; Al -3.05 -0.30 7.50; Al 1.69 2.47 7.53; Si 5.25 1.27 -6.19; Al -1.45 -3.05 7.55; Al 3.30 -0.29 7.61; Si -0.69 -0.77 -8.29; Al 1.73 -3.05 7.62; N 3.26 3.39 6.97; Ti 1.72 0.63 -8.28; Si -4.17 -4.18 -6.16; N 4.86 0.62 6.99; Si -0.63 2.02 -8.28; Si 1.77 -2.10 -8.25; Si -6.54 -4.17 -4.00; Ti -3.03 0.61 -8.32; Al 6.46 3.40 5.09; Ti -0.63 -3.52 -8.28; Si -2.99 -2.09 -8.32; Si 1.67 3.37 -8.29; Al 4.86 2.47 7.47; Si 4.07 -0.75 -8.32; Al -4.62 -3.05 7.59; Si 4.14 1.98 -8.33; N 0.11 -0.28 9.57; N -1.47 2.46 9.36; N -3.06 -0.31 9.36; N 1.70 2.48 9.44; N -1.46 -3.06 9.45; N 6.46 3.41 6.98; N 3.30 -0.28 9.57; Al -1.55 0.67 10.01; N 1.71 -3.07 9.59; Al 1.71 0.68 10.10; Al 0.10 -2.14 10.12; Ti -0.66 0.63 -10.44; Ti -5.40 -3.50 -8.29; Al 0.09 3.35 10.01; Si 1.71 -0.77 -10.39; Si -0.64 -2.12 -10.40; Al -3.03 -2.10 10.02; Si 1.76 2.02 -10.43; N 4.85 2.47 9.34; Al 3.33 -2.13 10.16; Si -0.72 3.37 -10.41; Si -3.09 -0.77 -10.50; Si 6.44 3.32 -8.25; N -4.62 -3.06 9.49; Ti 1.75 -3.51 -10.30; Al 3.31 3.37 9.97; Si -3.00 2.02 -10.45; Al 4.97 0.69 9.99; Ti 4.10 0.62 -10.55; Ti -3.03 -3.51 -10.45; Si 4.05 3.36 -10.40; Si -5.34 -2.11 -10.44; Al 6.46 3.27 10.00; Si 0.53 -0.19 -12.54; Ti -0.49 0.09 12.56; Si -2.97 1.53 12.20; Si 0.61 -2.83 -12.40; Ti 0.50 2.72 -12.51; Si -0.49 2.92 12.48; Si -2.98 -1.36 12.48; Ti 2.88 -1.45 -12.51; Si -1.68 -4.10 -12.53; Si 4.02 2.90 12.49; Ti 5.26 2.75 -12.52; Si -6.68 -4.12 -12.51"}, "run_times": ["relaxations with the learned potential PET-MAD, which propose the guest's sites, 4 runs (96 to 153 atoms): 203 to 377 s each on 16 vCPUs (AMD EPYC, Intel Xeon).", "r²SCAN relaxation, 16 runs (96 to 154 atoms): 71 to 742 s each on 8 vCPUs (AMD EPYC, Intel Xeon).", "r²SCAN single point, with a search for lower electronic states, in the DFT code, 2 runs (96 to 97 atoms): 318 to 368 s each on 8 vCPUs (AMD EPYC).", "PBEsol stresses of the perfect crystal, for its lattice, in the DFT code (6 atoms): 76 s on 16 vCPUs (AMD EPYC).", "PBEsol single point, with a search for lower electronic states, in the DFT code, 2 runs (96 to 97 atoms): 182 to 226 s each on 8 vCPUs (AMD EPYC).", "RPBE stresses of the perfect crystal, for its lattice, in the DFT code (6 atoms): 59 s on 16 vCPUs (AMD EPYC).", "RPBE single point, with a search for lower electronic states, in the DFT code, 2 runs (96 to 97 atoms): 148 to 230 s each on 8 vCPUs (AMD EPYC).", "r²SCAN single point, with a search for lower electronic states, in the DFT code, 11 runs (153 to 154 atoms): 46 to 156 s each on one H100.", "PBEsol single point, with a search for lower electronic states, in the DFT code, 6 runs (153 to 154 atoms): 26 to 106 s each on one H100.", "RPBE single point, with a search for lower electronic states, in the DFT code, 6 runs (153 to 154 atoms): 23 to 76 s each on one H100.", "r²SCAN relaxation, 15 runs (153 to 154 atoms): 31 to 66 s each on one H100."]}